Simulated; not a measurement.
{"formula": "Cu4SnP10", "space_group": "R3m", "property": "surface energy and band edges", "of": {"face": "(1 0 -1 1)", "terminations": ["Cu2P, with Sn at 0.32 Å beneath it as cut", "CuP3, with CuP3 at 0.71 Å and 3 P at 2.91 Å beneath it as cut"]}, "method": {"name": "r²SCAN on a slab", "program": "dft"}, "notes": ["The cut breaks 6.6 Cu–P (2.23 to 2.26 Å) and 2.2 Sn–P (2.74 Å) bonds per nm², for the two new faces together.", "The slab's two sides differ, so its energy and stress are their means, and any pair of numbers is in the order of the terminations.", "The slab is bare and stoichiometric. A learned potential (PET-OMat) chose its cut.", "The values leave out spin–orbit coupling."], "caution": "Some of these results are doubtful; see the notes after them.", "values": {"mean_surface_energy_J_per_m2": null, "ionisation_energy_eV": null, "electron_affinity_eV": null}, "structure": {"cell": {"a": 7.276, "c": 17.762}, "sites": [["Cu", "3a", 0, 0, 0], ["Cu", "9b", 0.1632, 0.8368, 0.2067], ["Sn", "3a", 0, 0, 0.4279], ["P", "3a", 0, 0, 0.873], ["P", "9b", 0.1631, 0.8369, 0.832], ["P", "9b", 0.1647, 0.8353, 0.7092], ["P", "9b", 0.1713, 0.8287, 0.3326]], "relaxed_in": "r²SCAN", "starting_structure": "a calculated one from the Materials Project", "slab": {"atoms": 45, "thickness_A": 17.8, "surface_cell": {"a": 7.26, "b": 7.26, "gamma": 119.8}}}, "ground_state": {"method": "r²SCAN", "program": "dft", "energy_above_hull_meV_per_atom": 0, "magnetic_order": "none"}, "notes_on_the_results": {"notes": ["As cut, the slab has an electric field inside, from a polar cut or from charge that passes between its sides, and it wasn't relaxed. Another termination of this face needn't have one. Such a field tilts a slab's levels, and makes its energy depend on its thickness. So its figures are unreliable, and none is given as a value.", "The remaining notes are on the crystal's structure and ground state.", "At its size, the gap in r²SCAN is typically 20 to 40% too narrow, by our tests, and can be under half the real one."], "on_the_method": {"known_error": "None applies, since it gives no value."}}, "run_times": {"this_property": ["The learned potential PET-OMat, first guess at the structure, which DFT may not use (15 atoms): 8 s on 4 vCPUs (AMD EPYC).", "The learned potential PET-OMat, screening and relaxations of candidate slabs, 5 runs (at most 128 atoms): from 46 s (1 face) to 7.6 min (12 faces) on 16 vCPUs, summing to 14 min.", "r²SCAN single point, 35 runs: from 16 s (45 atoms, 16 k-points, cell with vacuum) to 24 min (180 atoms, 20 k-points, cell with vacuum) on 16 vCPUs, summing to 1.8 h.", "r²SCAN single point, 7 runs: from 16 s (15 atoms, 96 k-points) to 3.2 min (15 atoms, 864 k-points) on 4 vCPUs, summing to 6.8 min.", "r²SCAN relaxation in a fixed cell, 15 runs (cell with vacuum): from 45 s (30 atoms, 25 k-points, 5 steps) to 16 min (180 atoms, 9 k-points, 10 steps) on 16 vCPUs (AMD EPYC), summing to 53 min.", "HSE06 single point with band energies (15 atoms, 4×4×4 k-mesh, bands at 2 k-points): 54 s on 16 vCPUs (AMD EPYC).", "r²SCAN single point with band energies (15 atoms, 4×4×4 k-mesh, bands at 1 k-point): 14 s on 4 vCPUs (AMD EPYC).", "r²SCAN single point with band energies, 3 runs (cell with vacuum): from 4.5 min (75 atoms, 48 k-points, bands at 17 k-points) to 23 min (180 atoms, 20 k-points, bands at 14 k-points) on 16 vCPUs (AMD EPYC), summing to 33 min.", "HSE06 single point, 4 runs (cell with vacuum): from 12 min (30 atoms, 9 k-points) to 1.8 h (60 atoms, 6 k-points) on 16 vCPUs (AMD EPYC), summing to 3.7 h.", "HSE06 single point, out of memory (120 atoms, 4 k-points, cell with vacuum): 21 s on 16 vCPUs (AMD EPYC).", "Together these used 115 vCPU-hours.", "These runs were for 7 cuts of its faces together."]}}